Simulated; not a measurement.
{"material": "amorphous Sb₄₀Si₂₂Se₃₈", "family": "infrared chalcogenide glasses", "design": {"base": "Se", "second": "Si", "second_percent": 22, "third": "Sb", "third_percent": 40, "fourth": null, "fourth_percent": 0}, "nominal_atomic_percent": {"Sb": 40.0, "Se": 38.0, "Si": 22.0}, "method": "A learned potential (a NEP) cooled 6 melts of about 100 atoms (starting temperature 1200 K) at 0.7 K/ps, under 0.3 GPa, and another, PET-MAD, annealed them. r²SCAN+rVV10 then relaxed each glass's atoms and volume at 0 K. The melts were cooled under a load, which was chosen to bring six trial glasses near their measured densities. So fast a quench leaves more disorder than a real glass has, and the composition may really crystallise or unmix. The cells were relaxed in r²SCAN+rVV10 at one k-point, without spin, first by VASP and then more tightly by our DFT code, which moved a cell's atoms by up to 0.27 Å. The density, the neighbours, the spectrum and HSE06's levels are our DFT code's, of the cells as it left them. The moduli, the formation energy and any dielectric constant are VASP's, of the cells as VASP had left them. A cell counts as relaxed if no force is over 0.15 eV/Å. A learned potential proposes how the ions follow a strain or a field, and directions in which it slides are pinned. That can leave one cell's modulus a fifth too high. The moduli are Voigt's averages, an upper bound. Neighbours are counted within 0.4 Å of the sum of their covalent radii but not across four-membered rings, and their means are over the atoms. The mean bond length averages each kind of bond's median. The formation energy is from the elements' crystals and molecules, whose runs had their own cutoff and k-meshes, with no correction. The electrons' responses are plain r²SCAN's. The spectrum is our DFT code's, of independent electrons on a 2×2×2 mesh, with the empty bands raised by HSE06's shift. Tauc's line is fitted where α is 100,000 to 400,000 per cm. The index is at 1550 nm, from that spectrum alone. The index leaves out the defects' absorption, below the Tauc gap or under 0.25 eV in r²SCAN. From that cut up to the foot of the range of Tauc's fit, or to 0.2 eV above the cut if that is higher, ε₂ is capped by a curve of Tauc's form, (1 − cut/E)², which is scaled to meet the spectrum there, so that ε₂ falls to zero with no step. That shape is a choice. The index's standard error holds the cut and the cap still. A nearly gapless cell's index can be a fifth from the others'. The gap between a cell's HSE06 levels is left out where its gap at Γ in r²SCAN+rVV10 is under 0.25 eV, as such a cell may have a lower state with spin. In plain r²SCAN the mean gap of the cells whose HSE06 gaps are given is 0.47 eV at Γ, but 0.28 eV on the spectrum's mesh, so a gap at Γ can overstate a cell's band gap.", "check_against_measurements": {"summary": "Against measurements on chalcogenide films and glasses, this method's mean error, and its root-mean-square error in a change, were: density 3% low and 4% (32 cases, and 1 with no value); Young's modulus 14% low and 20% (32 cases); index 7% high and 11% (18 cases); dielectric constant κ 4% high and 24% (8 cases, and 2 with no value); Tauc gap 22% low and 29% (27 cases). Over amorphous materials of all sorts, they were 1% high and 2% for 50 bond lengths, and 1% high and 13% for 53 coordination numbers. Between like materials the Tauc gap did no better than predicting no change. There were too few cases to judge dielectric constant κ. No formation energy or thermal conductivity was compared. The check didn't have the cap on the spectrum, or our DFT code's relaxation, spectra and levels, so the errors with those are untested.", "properties": {"density": {"bar": "met", "least_change_taken_as_resolved": "10%"}, "Young's modulus": {"bar": "missed, with an error in a change of 20%, against a bar of 13% and 44% for predicting no change", "least_change_taken_as_resolved": "22%"}, "refractive index": {"bar": "missed, with an error in a change of 11%, against a bar of 3.5% and 22% for predicting no change", "least_change_taken_as_resolved": "13%"}, "mean bond length": {"bar": "missed, with an error in a change of 2.7% among films, against a bar of 2% and 22% for predicting no change", "least_change_taken_as_resolved": "4%"}, "mean coordination number": {"bar": "missed, with an error in a change of 13% (15% among films), against a bar of 10% and 69% for predicting no change", "least_change_taken_as_resolved": "17%"}}, "failed": {"Tauc gap, between like materials": "an error in a change of 29%, against a bar of 9% and 24% for predicting no change"}}, "caution": "Some of these results are doubtful; see the notes after them.", "density_g_per_cm3": {"mean": 4.547, "standard_error": 0.041, "cells": 6}, "youngs_modulus_gpa": null, "refractive_index": {"mean": 3.461, "standard_error": 0.044, "cells": 6}, "tauc_gap_ev": {"mean": 0.847, "standard_error": 0.035, "cells": 6}, "mean_coordination": {"mean": 2.863, "standard_error": 0.014, "cells": 6}, "mean_bond_length_angstrom": {"mean": 2.56, "standard_error": 0.003, "cells": 6}, "formation_energy_ev_per_atom": {"mean": -0.134, "standard_error": 0.002, "cells": 6}, "reuss_lower_bound_on_youngs_modulus_gpa": null, "neighbours": {"Sb": {"Sb": {"number": 2.433, "median_distance_angstrom": 2.891}, "Se": {"number": 0.333, "median_distance_angstrom": 2.637}, "Si": {"number": 0.312, "median_distance_angstrom": 2.611}}, "Se": {"Sb": {"number": 0.351, "median_distance_angstrom": 2.637}, "Si": {"number": 1.627, "median_distance_angstrom": 2.295}}, "Si": {"Sb": {"number": 0.568, "median_distance_angstrom": 2.611}, "Se": {"number": 2.811, "median_distance_angstrom": 2.295}, "Si": {"number": 0.621, "median_distance_angstrom": 2.353}}}, "spectrum": {"note": "Near and below the gap it includes the defect states that so fast a quench leaves. There one cell's transition can dominate, and so coarse a mesh can exaggerate it. Points that those lowest transitions dominate are left out.", "photon_energy_ev": [0.8, 1.3, 1.8, 2.3, 2.8, 3.3, 3.8], "epsilon_2": [2.547, 3.801, 6.206, 8.711, 10.727, 11.546, 11.264]}, "each_cells_hse06_gap_between_levels_at_gamma_ev": [0.482, 0.485, 0.758, 0.883, 0.676, null], "hse06_shift_of_the_spectrum_ev": 0.263, "each_cells_refractive_index": [3.399, 3.608, 3.582, 3.371, 3.366, 3.433], "notes_on_the_results": {"known_limit": "A later test found that the cells of amorphous Sb₄₀Si₂₂Se₃₈ have partly unmixed. On average, Sb is 64% of the atoms in a cell's richer half and 18% in the other, where a random mix would give about 48% and 32%. The means over the cells may therefore depend on their size, and needn't be a uniform film's.", "why_null": "Values of youngs_modulus_gpa and reuss_lower_bound_on_youngs_modulus_gpa that aren't known to be sound are left out.", "remarks": ["Cell 1 gave no response to a field. As VASP had left it, its ε∞ was very uneven or far too large, as a level in the gap can make it, and is left out.", "Cell 2 gave no response to a field. As VASP had left it, its ε∞ was very uneven or far too large, as a level in the gap can make it, and is left out.", "Cell 4 gave no response to a field. As VASP had left it, its electrons didn't converge along every axis, and its response is left out.", "HSE06's highest filled and lowest empty levels at Γ may be a defect's.", "HSE06's shift is how much further apart it puts the six levels on each side of the gap, on average, than r²SCAN does.", "Tauc's line is fitted to the cells' mean r²SCAN spectrum of independent electrons, raised by HSE06's shift, where α is 100,000 to 400,000 cm⁻¹.", "The cells that have a spectrum have a mean density of 4.547 g/cm³.", "The index depends on the place and the shape of its cut. With a linear ramp from 0.2 eV below the cut to 0.2 eV above it, in place of the cap, it would be 3.607."]}, "run_times": ["melt and quench on a learned NEP in LAMMPS, and an anneal on PET-MAD-S 1.6, 6 runs (100 atoms): 661 to 1,560 s each on 4 vCPUs (AMD EPYC, Intel Xeon).", "r²SCAN+rVV10 relaxation in our DFT code, 6 runs (100 atoms): 78 to 220 s each on 8 vCPUs (AMD EPYC, Intel Xeon).", "r²SCAN optical spectrum and HSE06 levels in our DFT code, 6 runs (100 atoms): 105 to 215 s each on 16 vCPUs (AMD EPYC, Intel Xeon)."]}